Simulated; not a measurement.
{"formula": "LaSc3S6", "space_group": "P2_1/m", "property": "Seebeck coefficient against doping and temperature", "of": {"carriers": "holes"}, "method": {"name": "Boltzmann equation at a constant relaxation time, on HSE06's bands with spin–orbit coupling, as our own script fitted them to its levels and r²SCAN's", "program": "The DFT code and BoltzTraP2 26.3.1", "known_error": "In our tests on 16 doped crystals with gaps under 1 eV in r²SCAN, it missed 66 measured coefficients by 20 μV/K in the median, and nine in ten by under 70. Our checks add no k-points between the lines that a note describes, so a value can occasionally be off by several times what they show, above all where many bands cross near an edge, as in a supercell."}, "notes": ["Each mass is that of one parabolic band with as many holes and the same conductivity or Seebeck coefficient.", "The values without an axis are for grains of all orientations side by side. In so low a symmetry the axes are the conductivity's principal ones, which are found anew at each doping and temperature.", "While one sign of carrier conducts, the coefficient depends on how the relaxation time changes with energy, and not on its length. The second set of values has scattering in proportion to the density of states, which in doped crystals missed measurements by more, nearly always falling short, and sometimes had the wrong sign.", "The highest power factor is sought among the dopings of 10¹⁷ to 10²¹ per cm³ that give the coefficient the carriers' own sign, and leave the Fermi level within 0.5 eV of the gap.", "Doping only moves the Fermi level in the static crystal's bands, which is crude at 10²¹ per cm³. Phonon drag and polarons are left out, and whether the crystal can be so doped or so heated isn't calculated."], "structure": {"cell": {"a": 10.72, "b": 3.838, "c": 10.926, "beta": 109.42}, "sites": [["La", "2e", 0.0553, 0.25, 0.2008], ["Sc", "2e", 0.1612, 0.25, 0.5912], ["Sc", "2e", 0.4513, 0.25, 0.3364], ["Sc", "2e", 0.6766, 0.25, 0.9986], ["S", "2e", 0.1286, 0.25, 0.9649], ["S", "2e", 0.3892, 0.25, 0.5536], ["S", "2e", 0.477, 0.25, 0.1117], ["S", "2e", 0.7189, 0.25, 0.7654], ["S", "2e", 0.7952, 0.25, 0.252], ["S", "2e", 0.9189, 0.25, 0.5847]], "relaxed_in": "r²SCAN", "starting_structure": "a calculated one from the Alexandria database"}, "values": {"net_doping_per_cm3": [1e+18, 1e+19, 1e+20, 1e+21], "seebeck_coefficient_microvolt_per_K": {"300 K": [443, 250, 91, 6], "600 K": [533, 336, 153, 28], "900 K": [583, 386, 195, 55]}, "seebeck_coefficient_with_scattering_by_density_of_states_microvolt_per_K": {"300 K": [394, 202, 55, -16], "600 K": [479, 282, 102, -21], "900 K": [526, 329, 139, -13]}, "seebeck_coefficient_by_axis_microvolt_per_K": {"best conducting": {"300 K": [441, 247, 87, -23], "600 K": [526, 329, 143, -13], "900 K": [569, 371, 178, 100]}, "second": {"300 K": [448, 255, 97, 32], "600 K": [546, 350, 169, 67], "900 K": [610, 413, 226, 5]}, "third": {"300 K": [447, 254, 96, 13], "600 K": [541, 345, 162, 34], "900 K": [594, 397, 207, 59]}}, "conductivity_over_relaxation_time_1e18_per_ohm_m_s": {"300 K": [0.048, 0.47, 4.3, 19], "600 K": [0.043, 0.42, 3.9, 18], "900 K": [0.036, 0.36, 3.3, 17]}, "conductivity_over_relaxation_time_by_axis_1e18_per_ohm_m_s": {"best conducting": {"300 K": [0.092, 0.91, 8.0, 22], "600 K": [0.079, 0.78, 7.0, 22], "900 K": [0.064, 0.64, 5.7, 22]}, "second": {"300 K": [0.031, 0.31, 2.9, 22], "600 K": [0.029, 0.29, 2.8, 22], "900 K": [0.027, 0.27, 2.6, 21]}, "third": {"300 K": [0.021, 0.21, 2.0, 11], "600 K": [0.019, 0.19, 1.8, 11], "900 K": [0.017, 0.17, 1.6, 10]}}, "undoped_seebeck_coefficient_microvolt_per_K": {"900 K": 2}, "undoped_seebeck_coefficient_with_scattering_by_density_of_states_microvolt_per_K": {"900 K": 8}, "undoped_seebeck_coefficient_by_axis_microvolt_per_K": {"best conducting": {"900 K": -397}, "second": {"900 K": 503}, "third": {"900 K": -158}}, "undoped_conductivity_over_relaxation_time_1e18_per_ohm_m_s": {"900 K": 0.00057}, "undoped_conductivity_over_relaxation_time_by_axis_1e18_per_ohm_m_s": {"best conducting": {"900 K": 0.00071}, "second": {"900 K": 0.00067}, "third": {"900 K": 0.00033}}, "undoped_carriers_of_each_sign_per_cm3": {"900 K": 7900000000000000.0}, "fermi_level_below_the_valence_band_top_eV": {"300 K": [-0.07, 0.0, 0.1, 0.39], "600 K": [-0.2, -0.07, 0.08, 0.38], "900 K": [-0.35, -0.17, 0.03, 0.36]}, "conductivity_mass_in_electron_masses": {"300 K": [0.59, 0.59, 0.65, 1.5], "600 K": [0.66, 0.67, 0.72, 1.5], "900 K": [0.78, 0.78, 0.84, 1.6]}, "seebeck_mass_in_electron_masses": {"300 K": [0.68, 0.68, 0.69, null], "600 K": [0.68, 0.68, 0.67, 0.47], "900 K": [0.67, 0.67, 0.66, 0.61]}, "highest_power_factor_over_relaxation_time_1e10_W_per_m_K2_s": {"300 K": 3.9, "600 K": 9.1, "900 K": 13}, "doping_at_that_power_factor_per_cm3": {"300 K": 4e+19, "600 K": 9e+19, "900 K": 1e+20}, "seebeck_coefficient_at_that_power_factor_microvolt_per_K": {"300 K": 138, "600 K": 158, "900 K": 172}, "gap_of_these_bands_eV": 1.45}, "ground_state": {"method": "r²SCAN", "program": "dft", "energy_above_hull_meV_per_atom": 32, "magnetic_order": "none"}, "notes_on_the_results": {"notes": ["The bands are r²SCAN's, corrected by a fit to HSE06's own levels at 36 k-points. Near the edges the fit misses a point that is left out of it by about 2 meV, on average.", "The bands have a gap of 1.45 eV, against a gap of 0.96 eV in r²SCAN with spin–orbit coupling. HSE06 places f bands only roughly, so these results would be unreliable if the narrow f bands of La lay near a band edge, which this calculation doesn't tell.", "Within 0.3 eV of their top, the valence bands have maxima at Γ (one valley).", "The sums count the calculated bands' states within 1.2 eV of the band edges, with BoltzTraP2's limit on the Fermi function's argument (fd._FD_XMAX) set to 60. For the second set, our script finds the mean squared velocity at each energy in bins of 0.005 meV, on up to eight randomly shifted k-meshes.", "BoltzTraP2 interpolated the bands from 354 k-points that symmetry leaves distinct, and misses further points near the edges by about 1 meV. The crystal's lattice planes lie up to 10.3 Å apart, so each k-point near a band edge was put on a line of 12 across the zone, at right angles to those planes. As a check, the sums were repeated with lines of half as many, and with a Fourier series that is smoother from one line to the next, each time with other random shifts. That changes the given tables of Seebeck coefficients and conductivities by 3% or less, with a coefficient's size taken as at least 86 μV/K and at most 500. A Seebeck mass is also null where the coefficient is under 10 μV/K in size.", "The undoped values hang on the gap, and the coefficient above all on the assumption that electrons and holes have the same relaxation time. At 900 K they hold only for a perfect crystal, since a real one's defects can outnumber so few carriers. At 300 and 600 K so few carriers cross the gap that they aren't given.", "The remaining notes are on the crystal's structure and ground state.", "At its size, the gap in r²SCAN is typically 20 to 40% too narrow, by our tests, and can be under half the real one."]}, "run_times": {"this_property": ["r²SCAN+SOC single point with band energies, 5 runs (20 atoms, 48 k-points): from 21 s (bands at 6 k-points) to 93 s (bands at 60 k-points) on 16 vCPUs (Intel Xeon), summing to 4.9 min.", "Gaussian-process model of a hybrid's correction to the bands, 3 runs: 1 to 2 s each on 4 vCPUs (AMD EPYC), summing to 5 s.", "HSE06+SOC single point with band energies, 4 runs (20 atoms, 15 k-points, light settings): from 77 s (bands at 6 k-points) to 2.0 min (bands at 9 k-points) on 32 vCPUs (Intel Xeon), summing to 6.1 min.", "r²SCAN+SOC single point with band energies, 3 runs (20 atoms, 48 k-points): from 2.1 min to 5.1 min (both of those: bands at 69 k-points) on 16 vCPUs (Intel Xeon), summing to 10 min.", "BoltzTraP2, band interpolation and Boltzmann transport, 3 runs (20 atoms, 10 bands): from 9 s to 10 s (both of those: 354 irreducible k-points) on 4 vCPUs (Intel Xeon), summing to 28 s.", "BoltzTraP2, band interpolation and search for valleys (20 atoms, 10 bands, 152 irreducible k-points): 3 s on 4 vCPUs (Intel Xeon).", "Together these used 7.3 vCPU-hours."]}}